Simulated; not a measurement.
{"formula": "NpRu2", "space_group": "Fd-3m", "property": "Mössbauer parameters", "of": {"nucleus": "237Np"}, "method": {"name": "r²SCAN", "program": "dft", "known_error": "In our tests its isomer shifts missed 6 measured ones by 6 mm/s on average, of a range of 92."}, "notes": ["The parameters are for atoms at rest. They are calculated with harder PAW data than usual. Velocities are for the γ ray of 59.54 keV.", "The isomer shift is against NpAl₂, from the density at the nucleus by a straight line that is fitted to the measured shifts of 6 sites. So few sites, of which only one is in a metal, make the known error itself unsure. The one of Np(VI) was missed by 16 mm/s when it was left out of the fit.", "The remaining notes are on the crystal's structure and ground state.", "A partly filled 5f shell has several states in r²SCAN, and a calculation can end in one that is up to 0.1 eV per atom above the lowest, with another gap and another ranking of the magnetic orders. In our tests, r²SCAN's volumes for metals with moments on uranium, plutonium or americium ran from 6% too small to 15% too large.", "The ground state's moments on neptunium are the spins alone, without the orbital moments that spin–orbit coupling brings. The real moments on neptunium, and their order, may be quite different, and in many such metals they vanish.", "DFT can miss strong correlation in the 5f bands of neptunium, so the real states at the Fermi level may be quite different.", "The magnetic orders were compared without spin–orbit coupling, which is strong on Ru, and can change which is lowest.", "r²SCAN can give a metal moments that are too large, or that the real one lacks, and can choose the wrong order."], "values": {"sites": {"Np": {"isomer_shift_mm_per_s": -14, "quadrupole_coupling_mm_per_s": 0}}}, "structure": {"origin_choice": 2, "cell": {"a": 7.508}, "sites": [["Np", "8a", 0.125, 0.125, 0.125], ["Ru", "16d", 0.5, 0.5, 0.5]], "relaxed_in": "r²SCAN", "starting_structure": "a measured one from the Crystallography Open Database"}, "ground_state": {"method": "r²SCAN", "program": "dft", "energy_above_hull_meV_per_atom": 0, "magnetic_order": "ferrimagnetic"}, "notes_on_the_results": {"notes": ["No hyperfine field is given, since at Np it usually comes mostly from the 5f electrons' orbital moment, which needs spin–orbit coupling."]}, "run_times": {"this_property": ["r²SCAN single point with electric field gradients (6 atoms, 16×16×16 k-mesh, spin-polarised, 800 eV cutoff): 45 s on 16 vCPUs (AMD EPYC).", "r²SCAN single point with electric field gradients (6 atoms, 12×12×12 k-mesh, spin-polarised, 800 eV cutoff): 76 s on 4 vCPUs (AMD EPYC).", "Together these used 17 vCPU-minutes."]}}